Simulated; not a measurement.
{"formula": "V2(PO4)3", "space_group": "P-1", "property": "band gap and magnetic moments under pressure", "method": {"name": "r²SCAN+U (U = 1 eV on V), from cells of slightly less and more volume with the shape and atoms relaxed, at 0 K", "program": "dft", "known_error": "In our tests of r²SCAN on nine mostly stiff crystals without moments, the gap's dE/d ln V was on average 1.0 eV from the measured one and its dE/dP 7 meV per GPa, though a soft crystal's error per GPa can be many times that, and those tests say nothing of a magnet's slopes."}, "notes": ["The remaining notes are on the crystal's structure and ground state.", "r²SCAN+U can choose the wrong magnetic order, or give one to a crystal that really has none.", "A U can give moments to a compound with one d electron that really has none, as it does the metal SrVO₃, and VO₂, whose ions really pair."], "caution": "Some of these results are doubtful; see the notes after them.", "structure": {"cell": {"a": 8.286, "b": 8.318, "c": 8.601, "alpha": 61.39, "beta": 61.51, "gamma": 60.27}, "sites": [["V", "2i", 0.1398, 0.1332, 0.0838], ["V", "2i", 0.354, 0.3627, 0.4272], ["P", "2i", 0.0235, 0.4673, 0.2538], ["P", "2i", 0.2489, 0.9702, 0.7509], ["P", "2i", 0.4685, 0.7507, 0.2512], ["O", "2i", 0.0088, 0.3637, 0.9224], ["O", "2i", 0.0917, 0.9044, 0.7714], ["O", "2i", 0.0992, 0.2741, 0.2171], ["O", "2i", 0.1618, 0.5298, 0.5807], ["O", "2i", 0.1871, 0.4676, 0.2918], ["O", "2i", 0.1932, 0.992, 0.9402], ["O", "2i", 0.2315, 0.1653, 0.5984], ["O", "2i", 0.2684, 0.9107, 0.235], ["O", "2i", 0.3736, 0.1846, 0.9252], ["O", "2i", 0.4476, 0.813, 0.716], ["O", "2i", 0.4763, 0.5585, 0.265], ["O", "2i", 0.4882, 0.7436, 0.4227]], "relaxed_in": "r²SCAN+U (U = 1 eV on V)", "starting_structure": "a calculated one from the Alexandria database"}, "values": {"gap_slope_with_pressure_meV_per_GPa": 17.5, "gap_slope_with_log_volume_eV": -1.07, "least_direct_gap_slope_with_log_volume_eV": -0.52, "log_moment_slope_with_log_volume": 0.48, "hydrostatic_bulk_modulus_GPa": 61.0}, "ground_state": {"method": "r²SCAN+U", "program": "dft", "energy_above_hull_meV_per_atom": 25, "band_gap_eV": 0.75, "magnetic_order": "ferromagnetic", "kind_of_order_is_decided_in_this_method": false}, "notes_on_the_results": {"notes": ["With 2% less and more volume (steps of 0.02 in ln V), and the shape and atoms relaxed, in the same magnetic order, the pressure changes by +1.25 and −1.19 GPa, which is a bulk modulus of 61.0 GPa. Each 1% of volume changes a by 0.28%, b by 0.31% and c by 0.32%, and the angles too.", "The r²SCAN+U gap changes by +19 meV when squeezed and by −24 meV when stretched, so dE/d ln V is −1.07 eV and dE/dP is 17.5 meV per GPa.", "The least direct gap changes by +9 meV when squeezed and by −11 meV when stretched, so its dE/d ln V is −0.52 eV and its dE/dP is 8.4 meV per GPa.", "The integral of the spin density's size, which is 0.08 μB per atom, changes by −0.93% when squeezed and by +0.98% when stretched, so d ln m/d ln V is 0.48. The net moment doesn't change.", "A slope of under 1 eV in the volume is within the method's error, so even its sign is unsure.", "The remaining notes are on the crystal's structure and ground state.", "The magnetic order is undecided, since the lowest states are too close to rank with confidence."]}, "run_times": {"this_property": ["r²SCAN+U relaxation in a fixed cell, 9 runs (34 atoms, 5×5×5 k-mesh, spin-polarised): from 59 s (1 step) to 9.6 min (9 steps) on 16 vCPUs, summing to 39 min.", "r²SCAN+U single point with band energies, 3 runs (34 atoms, 5×5×5 k-mesh, spin-polarised): from 66 s (bands at 52 k-points) to 2.1 min (bands at 51 k-points) on 16 vCPUs (AMD EPYC), summing to 4.5 min.", "Together these used 12 vCPU-hours."]}}